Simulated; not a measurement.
{"fragment": "N(CH3)2", "formula": "C2H6N", "face": "ScSi(010)", "about": "Part of a network of reactions for the thermal atomic layer deposition of ScSi on itself. The slab was cut from the crystal at rev-vdW-DF2's lattice (a = 3.975, b = 9.870, c = 3.658 Å), and is 7.6 Å thick, with its lowest 50% of atoms held and Sc and Si outermost. In rev-vdW-DF2 it had the lowest surface energy of 26 endings of 9 low-index faces that aren't polar, each in its smallest cell, at chemical potentials midway between those of the film's equilibria with its two neighbouring solids. In rev-vdW-DF2's tests of this slab with Cl, CO and an adatom, a finer k-mesh than the energies' moved an energy of adsorption by up to 0.01 eV (0.6%), a wider cell (where the site was the same) by 0.007 eV (0.3%), and more held layers by 0.02 eV (1.1%), where the percentages are of those energies' mean size. Its low work function can bring the program's warning of density in the vacuum, but 7.5 Å more vacuum moved the energies of HN(CH₃)₂, CH₃ and Br by at most 0.001 eV (0.1% of their binding).", "method": "Plane-wave PAW DFT. rev-vdW-DF2 made the structures and vibrations, from starts that learned potentials proposed, and r²SCAN+rVV10, optB88-vdW and RPBE are single points on those structures. optB88-vdW is close kin to rev-vdW-DF2, so their agreement shows little, and RPBE has no dispersion, so it binds large fragments too weakly. A star marks what is adsorbed. Each fragment is alone in its cell on a clean face, where a film that grows is crowded and rough. Energies are electronic, with no zero-point energy unless they say so. The slab is Sc32Si32, with its lowest 32 atoms held, in a cell of 1.16 nm² by 25 Å, with a dipole correction. Its k-mesh is 2×2 shifted for structures and 3×3 for energies, which are extrapolated from a Gaussian smearing of 0.2 eV. Each energy had a search for lower electronic states. rev-vdW-DF2's also tested for a magnet, and the other methods have spin only where it found one. Free molecules and solids were relaxed in rev-vdW-DF2 too, in cells and meshes of their own, and each method has one cutoff for them and the slab. Atoms count as bonded within 1.22 times the sum of their covalent radii plus 0.1 Å, and hollows of different stacking aren't told apart. Wavenumbers are with the slab held still, so by the reduced mass the stretch of a bond to one of its atoms is too low, by up to about half where that atom is much the lighter.", "search": "The learned potential PET-MAD relaxed 112 starts, which were made by docking it at random sites. It then tried 64 changes to the lowest. Another learned potential relaxed 144 more starts. DFT relaxed 5 of the proposed structures.", "known_errors": ["Against 9 binding energies of H, O and small molecules on Ru, Rh and Ir, derived from measurements, the mean absolute error was 0.33 eV (29% of the mean size) in rev-vdW-DF2, 0.49 (43%) in r²SCAN+rVV10, 0.33 (29%) in optB88-vdW and 0.29 (25%) in RPBE. In rev-vdW-DF2, all of them were too strong. RPBE's error is mostly that of NH₃ and two alkanes, which it binds too weakly or not at all. In rev-vdW-DF2, 7 differences between them of over 0.2 eV (0.61 on average) were 25% off, and 100% had the right sign. So rev-vdW-DF2 missed our pass mark (0.2 eV and 25%, with differences under 50% off and 85% right in sign). Trends between faces are barely tested. No measured case had a halogen, a precursor or a large ligand, or was on Mo or a compound.", "A random 75 early fragments were searched again, about three times as hard and from another seed. In rev-vdW-DF2 that found a state over 0.1 eV lower (3% of a mean formation energy) in 6 of them, by at most 0.8 eV. The larger ones among them had had about 50 to 65 starts on PET-MAD, where later ones have 112."], "formation_energy_eV": {"reaction": "2 CH4(g) + NH3(g) → N(CH3)2* + 2.5 H2(g)", "rev-vdW-DF2": 0.72, "r²SCAN+rVV10": 0.93, "optB88-vdW": 0.58, "RPBE": 1.65, "range": "1.07 eV, 110% of their mean size (0.35 eV without RPBE)", "signs": "agree"}, "in_rev-vdW-DF2": {"bonded": "N to 2 Sc", "bonds_to_the_slab_Å": {"N5–Sc(s)": [2.33, 2.33]}, "own_bonds_Å": {"C1–H2": 1.1, "C1–H3": 1.11, "C1–H4": 1.11, "C1–N5": 1.47, "N5–C6": 1.47, "C6–H7": 1.11, "C6–H8": 1.1, "C6–H9": 1.11}, "bader_charge_e": -0.77, "bader_charges_e": {"C1": 0.29, "H2": -0.03, "H3": -0.03, "H4": -0.03, "N5": -1.18, "C6": 0.29, "H7": -0.03, "H8": -0.03, "H9": -0.03}, "work_function_eV": {"clean": 2.93, "with_it": 3.01}, "d_band_centre_of_the_bonded_atoms_when_clean_eV": 1.38, "largest_move_of_a_slab_atom_Å": 0.31, "wavenumbers_cm-1": "79 86 100 163 222 229 255 312 473 888 1012 1075 1079 1115 1179 1370 1393 1419 1432 1438 1454 2826 2832 2846 2858 2956 2960", "poses_and_their_eV_above_it_on_the_structures_mesh": [["N to 2 Sc", 0.0], ["C to 1 Sc; N to 1 Sc", 0.07], ["N to 1 Sc", 0.1]], "structure_Å": "C1 0.00 0.00 2.80; H2 0.69 -0.63 2.22; H3 -0.60 -0.67 3.45; H4 0.60 0.64 3.47; N5 -0.86 0.80 1.90; C6 -1.73 1.58 2.80; H7 -2.33 0.93 3.46; H8 -2.42 2.21 2.22; H9 -1.14 2.24 3.47; Sc(s) -1.94 -0.38 0.21; Sc(s) 0.23 1.98 0.21"}, "run_times": ["a search for a fragment's poses with the learned potential PET-MAD (73 atoms): 431 s on 16 vCPUs (AMD EPYC).", "relaxations with a learned potential, and not DFT (73 atoms): 24 s on one shared H100.", "rev-vdW-DF2 relaxation of a slab, 6 runs (64 to 73 atoms): 66 to 273 s each on 16 vCPUs (AMD EPYC, Intel Xeon).", "rev-vdW-DF2 single point on a slab, with a search for lower electronic states, 4 runs (64 to 73 atoms): 26 to 310 s each on 16 vCPUs (AMD EPYC, Intel Xeon).", "r²SCAN+rVV10 single point on a slab, with a search for lower electronic states, 2 runs (64 to 73 atoms): 99 to 191 s each on 16 vCPUs (AMD EPYC).", "optB88-vdW single point on a slab, with a search for lower electronic states, 2 runs (64 to 73 atoms): 34 to 105 s each on 16 vCPUs (AMD EPYC).", "RPBE single point on a slab, with a search for lower electronic states, 2 runs (64 to 73 atoms): 48 to 61 s each on 16 vCPUs (AMD EPYC, Intel Xeon).", "rev-vdW-DF2 force constants of an adsorbate by finite differences in the DFT code, 2 runs (73 atoms): 497 to 1,121 s each on 16 vCPUs (Intel Xeon)."]}